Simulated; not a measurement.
{"formula": "NdNi4Cd", "space_group": "F-43m", "property": "surface energy and work function", "of": {"face": "(1 1 1)", "terminations": ["Ni, with Nd at 0.53 Å beneath it as cut", "Cd, with 3 Ni at 1.52 Å beneath it as cut"]}, "method": {"name": "r²SCAN on a slab", "program": "our DFT code", "known_error": "In our r²SCAN tests on four faces of Fe and Ni, work functions were 0.25 to 1.0 eV too low, and Fe's mean surface energy matched measurement; other magnets' are untested."}, "notes": ["The slab was started in the crystal's magnetic order, and no other was tried at the face.", "The surface stress is rough: in our test on one face of a metal, it went from 0.8 to 1.9 N/m with the mesh and the thickness.", "The cut breaks 27.8 Ni–Cd (2.92 Å), 13.9 Nd–Cd (3.06 Å), 13.9 Nd–Ni (2.93 Å) and 13.9 Ni–Ni (2.46 Å) bonds per nm², for the two new faces together.", "The slab's two sides differ, so its energy and stress are their means, and any pair of numbers is in the order of the terminations.", "The slab is bare and stoichiometric. A learned potential (PET-OMat) chose its cut and starting positions, from which r²SCAN relaxed it, with its middle held. A reconstruction may have been missed, and no other thickness was tried.", "The remaining notes are on the crystal's structure and ground state.", "Nd is calculated as trivalent, with its 4f electrons held in the core, so their moment and levels are left out. Its PAW file is pslibrary's, regenerated with an added f projector that was set by agreement with VASP."], "caution": "The crystal's structure or ground state is in some doubt; see the notes after the results.", "values": {"mean_surface_energy_J_per_m2": 1.75, "work_function_eV": [3.48, 3.81], "mean_tensile_surface_stress_averaged_over_directions_N_per_m": 2.2, "outer_atoms_move_out_from_slab_middle_A": [{"Ni": -0.24}, {"Cd": -0.13}]}, "structure": {"cell": {"a": 7.064}, "sites": [["Nd", "4a", 0, 0, 0], ["Ni", "16e", 0.6233, 0.6233, 0.6233], ["Cd", "4c", 0.25, 0.25, 0.25]], "relaxed_in": "r²SCAN", "starting_structure": "a calculated one from the Materials Project", "slab": {"atoms": 18, "thickness_A": 12.2, "surface_cell": {"a": 4.99, "b": 4.99, "gamma": 120.0}}}, "ground_state": {"method": "r²SCAN", "program": "our DFT code", "energy_above_hull_meV_per_atom": 2, "magnetic_order_without_4f_moments": "ferromagnetic"}, "notes_on_the_results": {"notes": ["Another cut of this face gives 1.67 J/m², as the mean of its two sides.", "The remaining notes are on the crystal's structure and ground state.", "DFT often gives a metal weak moments, outside its 4f shells, that the real one lacks, so this one's may not be real. In the real crystal, ordered 4f spins can induce such weak moments, and set their order."]}, "run_times": {"this_property": ["The learned potential PET-OMat, first guess at the structure, which DFT may not use (6 atoms): 7 s on 4 vCPUs (Intel Xeon).", "The learned potential PET-OMat, screening and relaxations of candidate slabs, 3 runs (at most 96 atoms): from 32 s (1 face) to 1.9 min (7 faces) on 16 vCPUs, summing to 3.1 min.", "Our DFT code, r²SCAN relaxation in a fixed cell, 7 runs (spin-polarised, cell with vacuum, 4 steps): from 45 s (18 atoms, 64 k-points) to 10 min (60 atoms, 20 k-points) on 16 vCPUs, summing to 25 min.", "Our DFT code, r²SCAN single point, 11 runs (spin-polarised): from 28 s (18 atoms, 121 k-points, cell with vacuum) to 13 min (60 atoms, 42 k-points, cell with vacuum) on 16 vCPUs, summing to 55 min.", "Our DFT code, r²SCAN single point, 2 runs (6 atoms, spin-polarised): 3.5 min (2,299 k-points) and 4.0 min (1,936 k-points) on 4 vCPUs (Intel Xeon).", "Together these used 23 vCPU-hours.", "These runs were for 7 cuts of its faces together."]}}